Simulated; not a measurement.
{"formula": "Ba3AlP3", "space_group": "Cmce", "property": "lattice thermal conductivity", "of": {"temperature_K": 600}, "method": {"name": "the phonons' Boltzmann equation with three-phonon, four-phonon and isotope scattering, and wave-like tunnelling between branches, on forces from r²SCAN+rVV10", "program": "The DFT code, phono3py 4.13 and FourPhonon 1.3, with our own scripts for the force constants", "known_error": "In our test of r²SCAN near 300 K on 7 crystals with such strongly damped phonons, it was typically a factor of 1.4 from the measured value, and mostly too low."}, "notes": ["The conductivity is a mean over directions, for the perfect lattice as it is at 0 K, whether or not that survives to this temperature.", "The force constants were fitted to the forces in 50 randomly displaced supercells, with Born charges found by perturbation theory with r²SCAN.", "The strongest bonds set the cubic forces' share, which says little of a loosely held atom.", "The carriers' medians are weighted by the heat that each mode carries, and that of the free path needn't be the product of the other two. These medians follow whichever modes still carry the heat, so more scattering can raise them.", "Branches are counted from the lowest at each wavevector.", "The phonons' mesh has 210 wavevectors, and a listed mode's share of the heat is that of all its equivalent wavevectors together. The modes nearest Γ also stand for the longer waves that the mesh misses, so their shares, and those of the lowest frequencies, depend on the mesh.", "Tunnelling between branches is in the conductivity, and is left out of the shares of the heat and of the medians.", "The grains' walls are taken to scatter every phonon. The values by axis within one grain have the bulk crystal's tunnelling.", "An element's sites are numbered in the order in which the structure lists them.", "Wavevectors q are in the reciprocal axes of the conventional cell."], "caution": "Some of these results are doubtful; see the notes after them.", "structure": {"cell": {"a": 19.324, "b": 6.753, "c": 12.98}, "sites": [["Ba", "8f", 0, 0.1619, 0.1561], ["Ba", "16g", 0.1759, 0.1831, 0.8699], ["Al", "8d", 0.4183, 0, 0], ["P", "8f", 0, 0.2032, 0.4081], ["P", "16g", 0.155, 0.1849, 0.6172]], "relaxed_in": "r²SCAN+rVV10", "starting_structure": "a measured one from the Crystallography Open Database"}, "values": {"conductivity_W_per_m_K": 0.84, "conductivity_by_axis_W_per_m_K": {"a": 0.81, "b": 0.83, "c": 0.89}, "isotopically_pure_conductivity_W_per_m_K": 0.84, "conductivity_in_100_nm_grains_W_per_m_K": 0.69, "conductivity_by_axis_within_one_100_nm_grain_W_per_m_K": {"a": 0.7, "b": 0.68, "c": 0.69}, "frequency_below_which_heat_is_carried_in_100_nm_grains_cm-1": {"50%": 35, "90%": 86}, "percent_of_heat_by_the_lowest_three_branches_in_100_nm_grains": 60, "lattice_thermal_diffusivity_mm2_per_s": 0.63, "isochoric_heat_capacity_MJ_per_m3_K": 1.34, "heat_carriers": {"median_free_path_nm": 19, "median_speed_km_per_s": 1.9, "median_lifetime_ps": 7.7, "percent_of_heat_capacity_that_carries_half_the_heat": 0.48}, "frequency_below_which_heat_is_carried_cm-1": {"50%": 30, "90%": 77}, "percent_of_heat_by_frequency_cm-1": {"0 to 20": 23, "20 to 40": 46, "40 to 60": 17, "60 to 80": 5, "80 to 100": 3, "100 to 120": 1, "over 120": 4}, "percent_of_heat_by_branch": {"1": 22, "2": 27, "3": 17, "4": 9, "5": 4, "6": 2, "7 to 84": 19}, "modes_that_carry_the_most_heat": [{"branch": 2, "at": "q = (0, 0, 1/5)", "equivalent_wavevectors": 2, "frequency_cm-1": 12, "speed_km_per_s": 2.2, "lifetime_ps": 110, "percent_of_heat": 5.7}, {"branch": 4, "at": "q = (0, 1/7, 1/5)", "equivalent_wavevectors": 4, "frequency_cm-1": 36, "speed_km_per_s": 3.9, "lifetime_ps": 12, "percent_of_heat": 4.5}, {"branch": 2, "at": "q = (0, 1/7, 0)", "equivalent_wavevectors": 2, "frequency_cm-1": 16, "speed_km_per_s": 2.2, "lifetime_ps": 52, "percent_of_heat": 4.3}, {"branch": 3, "at": "q = (0, 0, 1/5)", "equivalent_wavevectors": 2, "frequency_cm-1": 23, "speed_km_per_s": 4.4, "lifetime_ps": 13, "percent_of_heat": 2.8}, {"branch": 1, "at": "q = (1/3, 1/7, 0)", "equivalent_wavevectors": 4, "frequency_cm-1": 19, "speed_km_per_s": 2.1, "lifetime_ps": 24, "percent_of_heat": 2.8}, {"branch": 3, "at": "q = (1/3, 0, 1/5)", "equivalent_wavevectors": 4, "frequency_cm-1": 30, "speed_km_per_s": 3.5, "lifetime_ps": 9.7, "percent_of_heat": 2.7}, {"branch": 3, "at": "q = (1/3, 0, 0)", "equivalent_wavevectors": 2, "frequency_cm-1": 25, "speed_km_per_s": 4.2, "lifetime_ps": 11, "percent_of_heat": 2.6}, {"branch": 3, "at": "q = (0, 1/7, 0)", "equivalent_wavevectors": 2, "frequency_cm-1": 29, "speed_km_per_s": 3.9, "lifetime_ps": 9.5, "percent_of_heat": 2.5}], "heat_capacity_weighted_anharmonic_linewidth_percent_of_frequency": 5.7, "cubic_forces_at_classical_thermal_displacements_percent_of_harmonic": 29, "four_phonon_percent_of_heat_carrying_phonons_scattering": 12, "tunnelling_percent_of_conductivity": 26}, "ground_state": {"method": "r²SCAN+rVV10", "program": "dft", "energy_above_hull_meV_per_atom": 0, "magnetic_order": "none"}, "notes_on_the_results": {"notes": ["The conductivity would be 10% higher without four-phonon scattering, and unchanged in the relaxation-time approximation.", "Our own correction for the longest sound waves, which phono3py's mesh samples poorly, gives 13% of the conductivity.", "Tunnelling isn't calculated again for the mean values without four-phonon scattering, with one isotope of each element and in grains, but is held at 0.22 W/(m K).", "By the fitted force constants, the lowest optical mode at Γ is 35 cm⁻¹, moving the atoms mostly along a, with 76% of its kinetic energy on Ba (41% on Ba2 and 35% on Ba1) and 19% on P (14% on P2); and the lowest mode of the waves that double the cell, at q = (0, 0, 1/2), is 22 cm⁻¹, moving the atoms mostly along a, with 79% of its kinetic energy on Ba (51% on Ba2 and 28% on Ba1) and 16% on P (11% on P2). Under 40 cm⁻¹ the fit can be off by tens of cm⁻¹, and can hide a weak instability.", "At 600 K its phonons are strongly damped. Heat then also shifts their frequencies, which is left out, and can change the value by a third or more.", "A separate calculation of its harmonic spectrum, by frozen waves, found no imaginary mode at its own wavevectors.", "The remaining notes are on the crystal's structure and ground state.", "At its size, the gap in r²SCAN+rVV10 is typically 20 to 40% too narrow, by our tests, and can be under half the real one."]}, "run_times": {"this_property": ["Drawing of randomly displaced supercells: 3 s on 4 vCPUs (AMD EPYC).", "r²SCAN+rVV10 single point, 54 runs: from 16 s (140 atoms, 1 k-point) to 1.9 min (140 atoms, 2×2×2 k-mesh) on 16 vCPUs (AMD EPYC), summing to 31 min.", "r²SCAN DFPT permittivity and Born charges with their ground state (28 atoms, 45 k-points, further k-points of its own for the field's response): 2.0 min on 16 vCPUs (AMD EPYC).", "phono3py and FourPhonon, phonon Boltzmann transport with three-phonon scattering and randomly sampled four-phonon processes, after a fit of force constants to given forces (28 atoms, 210 three-phonon q-points): 4.1 min on 16 vCPUs (AMD EPYC).", "Together these used 10 vCPU-hours."]}}